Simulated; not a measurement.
{"formula": "AgRh(PO4)2", "space_group": "P-1", "property": "dielectric response", "method": {"name": "PBEsol+U (U = 5 eV on Ag and 3.5 eV on Rh) perturbation theory, at 0 K", "program": "dft", "known_error": "In our tests of PBEsol on magnetic insulators, nearly all with a U, the electronic permittivity was typically 17% above the measured one (17 crystals, whose mean errors ran from 5 to 40%), and the static one typically 15% off, mostly too high, and at worst by about 43% (19, many measured at room temperature), but no tested crystal had a moment on a 4d or 5d metal."}, "notes": ["HSE06, or a U, can also open a gap in a crystal that is really a metal, and an insulator's response then doesn't apply to it.", "The remaining notes are on the crystal's structure and ground state.", "Without a U, r²SCAN can turn an insulating oxide or halide with moments into a metal.", "r²SCAN can give a metal moments that are too large, or that the real one lacks, and can choose the wrong order."], "caution": "Some of these results are doubtful; see the notes after them.", "values": {"static_permittivity": null, "electronic_permittivity": null, "ionic_permittivity": null, "refractive_index": null, "principal_refractive_indices": null, "birefringence": null, "reflectance_below_the_gap": null, "electronic_polarisability_Å3_per_formula_unit": null, "static_permittivity_tensor": null, "electronic_permittivity_tensor": null, "born_charges_e": null, "infrared_active_frequencies_cm-1": null, "permittivity_that_each_adds": null, "other_optical_frequencies_cm-1": null, "highest_polar_longitudinal_frequency_cm-1": null}, "structure": {"cell": {"a": 4.702, "b": 4.836, "c": 6.983, "alpha": 85.86, "beta": 88.98, "gamma": 66.1}, "sites": [["Ag", "1a", 0, 0, 0], ["Rh", "1b", 0, 0, 0.5], ["P", "2i", 0.3541, 0.3359, 0.719], ["O", "2i", 0.2383, 0.2396, 0.5421], ["O", "2i", 0.25, 0.2603, 0.9132], ["O", "2i", 0.2609, 0.6835, 0.6943], ["O", "2i", 0.2788, 0.8204, 0.2819]], "relaxed_in": "r²SCAN", "starting_structure": "a calculated one, made by putting other elements into a structure from the Materials Project or the Crystallography Open Database and relaxing it with the learned potential PET-OMat"}, "ground_state": {"method": "r²SCAN", "program": "dft", "energy_above_hull_meV_per_atom": 25, "magnetic_order": "ferromagnetic", "kind_of_order_is_decided_in_this_method": false}, "notes_on_the_results": {"notes": ["No permittivity is given. In r²SCAN the gap is under 0.3 eV, so the crystal was relaxed again in PBEsol+U, with a U of 5 eV on Ag and 3.5 eV on Rh. These results are for that crystal, and the structure that is given is the one from which it began. The new cell is 0.3% larger. In PBEsol+U the crystal has no gap, so it screens a steady field completely.", "The crystal has no gap in r²SCAN, and a separate run found one of 0.98 eV in HSE06.", "The remaining notes are on the crystal's structure and ground state.", "The crystal's relaxation began in space group C2/m with 12 atoms in the primitive cell, and didn't keep that symmetry.", "The magnetic order is undecided, since the lowest states are too close to rank with confidence.", "The ground state leaves out spin–orbit coupling, which is strong on Rh, and can change or remove the moments, and with them the order and any gap."]}, "run_times": {"this_property": ["PBEsol+U single point, 8 runs (spin-polarised): from 9 s (24 atoms, 40 k-points) to 55 s (24 atoms, 324 k-points) on 16 vCPUs (AMD EPYC), summing to 2.5 min.", "PBEsol+U single point, 4 runs (24 atoms, 24 k-points, spin-polarised, light settings): 14 to 25 s each on 4 vCPUs (AMD EPYC), summing to 78 s.", "PBEsol+U search for the lowest filling of the orbitals, 2 runs (24 atoms, 12 k-points, spin-polarised, light settings): 13 to 31 s each on 4 vCPUs (AMD EPYC).", "PBEsol+U relaxation (24 atoms, 144 k-points, spin-polarised, 7 steps): 52 s on 16 vCPUs (AMD EPYC).", "PBEsol+U single point with band energies, 3 runs (12 atoms, 660 k-points, spin-polarised): from 26 s (bands at 60 k-points) to 37 s (bands at 777 k-points) on 16 vCPUs (AMD EPYC), summing to 89 s.", "Together these used 85 vCPU-minutes."]}}